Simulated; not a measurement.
{"formula": "SrCa2PN", "space_group": "P4/mmm", "property": "relaxed structure and formation energy", "method": {"name": "r²SCAN", "program": "dft", "known_error": "On compounds other than oxides and halides in our tests, it missed measured formation enthalpies by 0.06 eV per atom and volumes by 1.6% on average. Its competing phases and elements may have used any of our builds. Put on one zero, their energies agreed within 0.13 meV per atom in nine of ten, but about one magnetic run in fifty ended in another state."}, "notes": ["A learned potential took the relaxation's first steps, and DFT finished it. No distortion of lower symmetry was looked for, except any that an order of spins or orbitals brings, so the crystal may be unstable against one.", "The hull is built from a list of measured and predicted phases of these elements, in the same method. Most of those were relaxed by a learned potential and then loosely by DFT, which in a few left the potential's cell as it was.", "The formation energy is relative to fcc Sr (ferromagnetic in r²SCAN, unlike the real metal; the moments lower that metal by about 8 meV per Sr atom), fcc Ca, black P (measured enthalpies usually start from red P or else from white P, which lies higher) and N₂ molecules.", "Our list of phases has no other structure of this formula, so none was compared."], "structure": {"cell": {"a": 4.726, "c": 5.028}, "sites": [["Sr", "1a", 0, 0, 0], ["Ca", "2e", 0, 0.5, 0.5], ["P", "1c", 0.5, 0.5, 0], ["N", "1b", 0, 0, 0.5]], "relaxed_in": "r²SCAN", "before_relaxation": {"source": "a calculated one from the Alexandria database", "space_group": "P4/mmm", "cell": {"a": 4.75, "c": 5.064}, "sites": [["Sr", "1a", 0, 0, 0], ["Ca", "2e", 0, 0.5, 0.5], ["P", "1c", 0.5, 0.5, 0], ["N", "1b", 0, 0, 0.5]]}}, "values": {"formation_energy_eV_per_atom": -1.122, "energy_above_hull_meV_per_atom": 57, "cohesive_energy_eV_per_atom": 3.95, "band_gap_eV": 0.72, "gap_is_direct": true, "least_direct_gap_eV": 0.72, "density_g_per_cm3": 3.15, "volume_Å3_per_atom": 22.47, "magnetic_order": "none", "dimensions_of_bonding": 3, "is_polar": false, "nearest_neighbours_Å": {"Ca–N": 2.36, "Sr–N": 2.51, "Sr–P": 3.34}, "neighbours": {"Sr": "2 N at 2.51 Å (180° apart) and 4 P at 3.34 Å [SrN₂P₄ octahedron]", "Ca": "2 N at 2.36 Å (180° apart), 4 Ca at 3.34 Å, 4 Sr at 3.45 Å and 4 P at 3.45 Å [CaN₂P₄ octahedron, uneven bonds, angles 86 to 94°]", "P": "4 Sr at 3.34 Å and 8 Ca at 3.45 Å", "N": "4 Ca at 2.36 Å and 2 Sr at 2.51 Å"}, "lowest_mixture_of_other_formulas": [{"formula": "Ca3PN", "space_group": "Pnma", "share_of_atoms": 0.667, "formation_energy_eV_per_atom": -1.247, "structure_is_by_analogy": true}, {"formula": "Sr3PN", "space_group": "Pnma", "share_of_atoms": 0.333, "formation_energy_eV_per_atom": -1.044, "structure_is_from": "our own calculations"}], "energy_above_that_mixture_meV_per_atom": 57}, "notes_on_the_results": {"notes": ["Through its 4 P and 2 N, Sr shares faces with 8 Ca, edges with 4 Sr, and corners with 6 Sr (Sr–N/P–Sr 180°) and 16 Ca. Through its 4 P and 2 N, Ca shares faces with 4 Sr and 4 Ca, edges with 4 Ca, and corners with 8 Sr and 14 Ca (Ca–N/P–Ca 122 to 180°).", "No moments survive from a start with parallel spins.", "The band gap is direct, at Γ.", "At its size, the gap in r²SCAN is typically 20 to 40% too narrow, by our tests, and can be under half the real one."]}, "run_times": {"relaxation_and_ground_state": ["The learned potential PET-MAD, first guess at the structure, which DFT may not use (5 atoms): 11 s on 4 vCPUs (AMD EPYC).", "r²SCAN single point, 2 runs (5 atoms): 7 s (5×5×5 k-mesh, spin-polarised) and 7 s (320 k-points) on 4 vCPUs (AMD EPYC).", "r²SCAN relaxation (5 atoms, 144 k-points, 5 steps): 11 s on 4 vCPUs (AMD EPYC).", "r²SCAN single point with band energies, 2 runs (5 atoms, 192 k-points): 8 s (bands at 3 k-points) and 9 s (bands at 123 k-points) on 4 vCPUs (AMD EPYC).", "Together these used 3.5 vCPU-minutes."]}}